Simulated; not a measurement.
{"formula": "GeSbTe3", "space_group": "R3m", "property": "phonon-limited electrical resistivity", "method": {"name": "Harmonic phonons and their coupling to the electrons by linear response in r²SCAN, without spin–orbit coupling, and then the Boltzmann equation, whose result our own script scales to the converged plasma energy", "program": "dft", "known_error": "In our tests it gave 0.35 to 1.6 times the measured resistivities of 37 compounds, and typically 0.85 times."}, "notes": ["The mesh of phonons stands for a supercell 16 Å wide. The electrons' smearing of 0.4 eV, with which the phonons were calculated, can hide a weak charge-density wave. For the sums over the Fermi surface, the phonons and their coupling were interpolated onto a much denser mesh.", "The resistivity that is given without an axis is the inverse of the conductivity's mean over directions, the mean free path is a mean too, and the plasma energy a root mean square.", "In our tests on 20 superconductors, λ in r²SCAN was typically 1.5 times the value inferred from experiment."], "caution": "Some of these results are doubtful; see the notes after them.", "structure": {"cell": {"a": 4.106, "c": 30.9}, "sites": [["Ge", "3a", 0, 0, 0], ["Sb", "3a", 0, 0, 0.2049], ["Te", "3a", 0, 0, 0.3815], ["Te", "3a", 0, 0, 0.6012], ["Te", "3a", 0, 0, 0.8127]], "relaxed_in": "r²SCAN+rVV10", "starting_structure": "a calculated one from the Materials Project"}, "values": {"resistivity_300K_microohm_cm": 53, "resistivity_by_axis_300K_microohm_cm": {"a": 42, "c": 110}, "resistivity_rise_300K_percent_per_K": 0.34, "resistivity_77K_microohm_cm": 12, "resistivity_of_8nm_wire_along_best_of_three_axes_300K_microohm_cm": 63, "current_weighted_mean_free_path_300K_nm": 4.8, "drude_lifetime_300K_fs": 7.2, "electronic_thermal_conductivity_by_wiedemann_franz_300K_W_per_m_K": 14, "plasma_energy_eV": 3.6, "plasma_energy_by_axis_eV": {"a": 4.0, "c": 2.5}, "root_mean_square_fermi_speed_1e6_m_per_s": 0.57, "states_of_both_spins_at_fermi_level_per_eV_per_atom": 0.48, "electron_phonon_coupling_lambda": 0.55, "transport_electron_phonon_coupling": 0.58, "phonon_energy_below_which_half_of_the_transport_coupling_lies_meV": 7.5, "phonon_energy_below_which_half_of_the_resistivity_at_77K_lies_meV": 6.8}, "ground_state": {"method": "r²SCAN+rVV10", "program": "dft", "energy_above_hull_meV_per_atom": 44, "magnetic_order": "none"}, "notes_on_the_results": {"notes": ["A separate calculation in PBEsol, with spin–orbit coupling, gave 33 μΩ cm at 300 K, so either value may be well off.", "The values aren't for the structure given, but for the one to which it relaxes again in r²SCAN without dispersion forces, where its volume is 3.6% larger and its cell's proportions change by 2%.", "In μΩ cm, the resistivity is 1207 times the transport coupling, λ_tr, over the square of the plasma energy in eV, times 0.99 for how fully 300 K excites the phonons, and times 0.99 for the rest: the current favours the states that scatter least, and the bands change within kT of the Fermi level. The rise with temperature and the value at 77 K are by Ziman's formula, which at 77 K lay 10 to 80% above the full Boltzmann equation in our tests.", "The wire is a square one along b, the best of three directions at right angles, whose walls scatter every electron diffusely. Wires in other directions may differ: in our two tests on cubic metals, they gave up to 7% more in NiAl, and about twice as much in ReO₃.", "The mean free path isn't scaled to the converged plasma energy, and its convergence with the mesh for the Fermi surface wasn't checked. With an eighth of the points on the mesh for the Fermi surface, the resistivity comes out 2% lower, and changes by up to 2% along single directions, and the wire's differs by 1%. The full mesh's density of states is within 3% of the converged one. There were 2 runs, in which the phonons' mesh, the k-points and the Fermi surface's mesh stood for supercells of the following widths. At 14, 28 and 85 Å, the softest phonons depended much on their interpolation, and λ was 0.55. The run at 16, 32 and 96 Å gave this result. At q = (0, 0, 1.5) and q = (0.5, 0, 0.5) in the reciprocal axes of the cell that is given, where a distortion would double the primitive cell, the phonons are merely interpolated, so an instability there could be missed. Plainly interpolated, some phonons would be imaginary, and only their correction on a finer mesh of k-points makes them real, so λ is rougher than usual.", "The remaining notes are on the crystal's structure and ground state.", "The crystal lies 44 meV per atom above another structure of this formula, one built by analogy with a form of SbSiTe₃, in space group R-3."]}, "run_times": {"this_property": ["r²SCAN single point (5 atoms, 100 k-points): 5 s on 4 vCPUs (Intel Xeon 6975P-C).", "r²SCAN relaxation, 2 runs (5 atoms): 28 s (722 k-points, 5 steps) and 55 s (338 k-points, 7 steps) on 4 vCPUs (Intel Xeon).", "r²SCAN DFPT electron–phonon coupling with its ground state, Boltzmann resistivity and Eliashberg equations (5 atoms, 128 k-points, 16-point q-mesh, 3,456-point fine k- and q-mesh): 9.0 min on 16 vCPUs (Intel Xeon).", "r²SCAN DFPT electron–phonon coupling with its ground state, Boltzmann resistivity and Eliashberg equations (5 atoms, 200 k-points, 25-point q-mesh, 5,400-point fine k- and q-mesh): 32 min on 60 vCPUs (Intel Xeon).", "Together these used 34 vCPU-hours."]}}